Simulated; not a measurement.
{"formula": "PtRhF6", "space_group": "P-1", "property": "magnetic ordering temperature, exchange couplings and magnons", "method": {"name": "r²SCAN fit to collinear orders' energies, with a classical Monte Carlo", "program": "The DFT code and UppASD 6.0.2", "known_error": "On insulators in our tests, it came within a quarter of the measured ordering temperature for 8 of 17, and was mostly too high."}, "notes": ["These values belong to the calculated collinear order, which may well not be the real one, and another order would have others.", "The couplings are from the energies of collinear orders, with the relaxed crystal held. 14 runs were made, in cells of up to 64 atoms. The k-meshes have 24 to 48 points.", "The model leaves out anisotropy, which can hold a collinear order against a small gain.", "The Curie–Weiss temperature is much rougher than an ordering temperature, and can have the wrong sign where couplings compete.", "A coupling's neighbours are the number of such pairs that an atom of its first site has, on average.", "With the same couplings, quantum spins S would have mean-field and Curie–Weiss temperatures (S + 1)/S times as large as these classical ones.", "The values leave out spin–orbit coupling.", "The remaining notes are on the crystal's structure and ground state.", "The magnetic orders were compared without spin–orbit coupling, which is strong on Pt, and can change which is lowest.", "r²SCAN can choose the wrong magnetic order, or give one to a crystal that really has none."], "caution": "Some of these results are doubtful; see the notes after them.", "values": {"neel_temperature_K": null, "mean_field_temperature_K": null, "curie_weiss_temperature_K": 52, "model_keeps_the_order": false, "magnon_bandwidth_meV": null, "mean_spins_with_what_they_induce_μB": {"Pt": 1.0}, "chief_couplings": [{"pair": "Pt–Pt", "distance_Å": 4.89, "neighbours": 2, "spins": "half opposed", "J_meV": -0.48}, {"pair": "Pt–Pt", "distance_Å": 4.96, "neighbours": 2, "spins": "half opposed", "J_meV": 0.38}, {"pair": "Pt–Pt", "distance_Å": 5.0, "neighbours": 2, "spins": "parallel", "J_meV": 0.34}, {"pair": "Pt–Pt", "distance_Å": 5.55, "neighbours": 2, "spins": "parallel", "J_meV": 0.41}, {"pair": "Pt–Pt", "distance_Å": 5.59, "neighbours": 2, "spins": "half opposed", "J_meV": 0.37}, {"pair": "Pt–Pt", "distance_Å": 7.23, "neighbours": 2, "spins": "parallel", "J_meV": 5.75}]}, "structure": {"cell": {"a": 4.894, "b": 4.965, "c": 5.338, "alpha": 65.05, "beta": 89.81, "gamma": 60.94}, "sites": [["Pt", "1a", 0, 0, 0], ["Rh", "1f", 0.5, 0, 0.5], ["F", "2i", 0.0896, 0.165, 0.2525], ["F", "2i", 0.2473, 0.1705, 0.7502], ["F", "2i", 0.4338, 0.4654, 0.2641]], "relaxed_in": "r²SCAN", "starting_structure": "a calculated one from the Alexandria database"}, "ground_state": {"method": "r²SCAN", "program": "dft", "energy_above_hull_meV_per_atom": 36, "magnetic_order": "antiferromagnetic", "kind_of_order_is_decided_in_this_method": false}, "notes_on_the_results": {"notes": ["They are fitted to E = −Σ J e·e over pairs of unit vectors, so a positive J favours parallel spins. There are 7 couplings, out to 7.2 Å, which take in those of longer bonds. Of the couplings, 1 is too small to tell from none, and taken as none. The fit misses the energies by 0.06 meV per spin, where those energies span 13 meV per spin. One of the orders lies 0.33 meV per spin below the calculated order.", "All of one atom's couplings add up to: Pt +13.0 meV. In such a sum each counts as positive where it favours this order. In the model, parallel spins lie 0.27 meV per spin below this order, with the structure held.", "Cooled in UppASD, the model ends in another collinear order, 0.27 meV per spin below this order. That gain is 4.0% of the cooled state's energy. In that state the Pt–Pt pairs at 4.89 Å that are opposed in this order have a mean cosine of +1.00, and the Pt–Pt pairs at 4.96 Å that are opposed in this order have a mean cosine of +1.00.", "In a classical Monte Carlo (UppASD) the cooled state orders at 23 K, against 52 K in mean field. Since that state isn't the collinear order that was calculated, neither of its temperatures is given as a value. In one direction its order has next to no stiffness, since its layers or chains are hardly coupled or since couplings cancel, and a lone layer or chain of such spins never quite orders. So the Monte Carlo's figure is only an estimate: the temperature at which the order spreads across the finite sample that was simulated, or across one of its layers. Whether and where the real crystal orders would depend on its anisotropy and on quantum fluctuations, which are left out.", "The remaining notes are on the crystal's structure and ground state.", "The crystal's relaxation began in space group R-3 with 8 atoms in the primitive cell, and didn't keep that symmetry.", "The magnetic order is undecided, since the states that were compared may fill their orbitals differently.", "Against the structure on which the magnetic orders were first compared, the lowest one's relaxation strains the crystal by up to 3.7% and shifts atoms by up to 0.12 Å.", "Without a U, the gap in r²SCAN of a compound with moments on an open d shell can be several times too narrow."]}, "run_times": {"this_property": ["r²SCAN single point, 14 runs (spin-polarised): from 23 s (32 atoms, 48 k-points) to 52 s (64 atoms, 24 k-points) on 16 vCPUs (AMD EPYC), summing to 8.7 min.", "UppASD, classical Heisenberg Monte Carlo temperature scan with the model's ground state (4 spins and 24 couplings per cell, supercells of some thousands of spins): 29 s on 16 vCPUs (Intel Xeon).", "Together these used 2.4 vCPU-hours."]}}